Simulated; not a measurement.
{"formula": "Ti3GeN2", "space_group": "P6_3/mmc", "property": "Bader charges", "method": {"name": "r²SCAN, with Bader's analysis of the density", "program": "our DFT code", "known_error": "In our tests on over 100 crystals, our DFT code's and VASP's mean charges of an element differed by 0.01 e in the median, and by about 0.3 e at most, in perchlorates, where our DFT code's match a calculation with all the electrons."}, "notes": ["Sites are numbered by element in the order of the structure's list, and are given only where an element's atoms differ by 0.05 e or more.", "A Bader charge is not an oxidation state: in a salt it's usually smaller, and in an alloy it also counts how the atoms share the space.", "Our own script averages the atoms' charges, and gives any maximum of the density on a bond between two like atoms of a non-metal or metalloid to those atoms.", "Electrons between the atoms, as in an electride, count as an atom's unless the density has a maximum there."], "values": {"mean_charges_e": {"Ti": 1.59, "Ge": -1.08, "N": -1.85}, "charges_of_unlike_sites_e": {"Ti1": 1.82, "Ti2": 1.48}, "mean_basin_volumes_Å3": {"Ti": 8.8, "Ge": 20.5, "N": 11.3}}, "structure": {"cell": {"a": 2.997, "c": 17.894}, "sites": [["Ti", "2a", 0, 0, 0], ["Ti", "4f", "1/3", "2/3", 0.1341], ["Ge", "2b", 0, 0, 0.25], ["N", "4f", "1/3", "2/3", 0.5685]], "relaxed_in": "r²SCAN", "starting_structure": "a calculated one from the Open Quantum Materials Database"}, "ground_state": {"method": "r²SCAN", "program": "our DFT code", "energy_above_hull_meV_per_atom": 22, "magnetic_order": "none"}, "run_times": {"this_property": ["Our DFT code, r²SCAN single point with Bader charges (12 atoms, 768 k-points): 15 s on 4 vCPUs (AMD EPYC)."]}}